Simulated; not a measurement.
{"formula": "TeSe3O9", "space_group": "Cc", "property": "electric field gradients and quadrupole couplings", "method": {"name": "r²SCAN", "program": "dft", "known_error": "In our tests on 74 crystals, 83 quadrupole couplings of various elements lay typically 10% from the measured ones, and within 25% four times in five, though small ones can be far off."}, "notes": ["The gradients are for atoms at rest. Vzz is the tensor's principal value of largest size. A coupling is the size of eQVzz/h, for the isotope's tabulated quadrupole moment Q (Stone, IAEA, INDC(NDS)-0833, 2021). A site's number counts its element's sites in the structure's order.", "Spin–orbit coupling is left out, which can move the gradients at and beside Te. In our tests it moved some heavy elements' by next to nothing, and Bi's in Bi₂Se₃ by over half.", "The remaining notes are on the crystal's structure and ground state.", "The gap in r²SCAN is typically 20 to 30% too narrow, by our tests."], "caution": "Some of these results are doubtful; see the notes after them.", "values": {"sites": {"Te": {"Vzz_1e21_V_per_m2": -22.0, "asymmetry": 0.21}, "Se1": {"Vzz_1e21_V_per_m2": -41.8, "asymmetry": 0.35}, "Se2": {"Vzz_1e21_V_per_m2": -41.9, "asymmetry": 0.19}, "Se3": {"Vzz_1e21_V_per_m2": -33.6, "asymmetry": 0.11}, "O1": {"Vzz_1e21_V_per_m2": 13.2, "asymmetry": 0.13, "Vzz_axis": "towards a neighbouring Se", "isotope": "17O", "quadrupole_coupling_size_MHz": 8.18, "highest_NQR_line_MHz": 2.45}, "O2": {"Vzz_1e21_V_per_m2": 14.5, "asymmetry": 0.5, "Vzz_axis": "at 29° to its shortest bond (to Se)", "isotope": "17O", "quadrupole_coupling_size_MHz": 8.97, "highest_NQR_line_MHz": 2.58}, "O3": {"Vzz_1e21_V_per_m2": 15.4, "asymmetry": 0.47, "Vzz_axis": "at 22° to its shortest bond (to Se)", "isotope": "17O", "quadrupole_coupling_size_MHz": 9.51, "highest_NQR_line_MHz": 2.74}, "O4": {"Vzz_1e21_V_per_m2": 15.1, "asymmetry": 0.82, "Vzz_axis": "at 25° to its shortest bond (to Se)", "isotope": "17O", "quadrupole_coupling_size_MHz": 9.33, "highest_NQR_line_MHz": 2.54}, "O5": {"Vzz_1e21_V_per_m2": 16.5, "asymmetry": 0.63, "Vzz_axis": "at 23° to its shortest bond (to Se)", "isotope": "17O", "quadrupole_coupling_size_MHz": 10.2, "highest_NQR_line_MHz": 2.88}, "O6": {"Vzz_1e21_V_per_m2": 17.0, "asymmetry": 0.15, "Vzz_axis": "towards a neighbouring Te", "isotope": "17O", "quadrupole_coupling_size_MHz": 10.6, "highest_NQR_line_MHz": 3.15}, "O7": {"Vzz_1e21_V_per_m2": 17.0, "asymmetry": 0.29, "Vzz_axis": "towards a neighbouring Se", "isotope": "17O", "quadrupole_coupling_size_MHz": 10.5, "highest_NQR_line_MHz": 3.1}, "O8": {"Vzz_1e21_V_per_m2": 13.6, "asymmetry": 0.27, "Vzz_axis": "towards a neighbouring Se", "isotope": "17O", "quadrupole_coupling_size_MHz": 8.4, "highest_NQR_line_MHz": 2.49}, "O9": {"Vzz_1e21_V_per_m2": 14.3, "asymmetry": 0.75, "Vzz_axis": "at 23° to its shortest bond (to Se)", "isotope": "17O", "quadrupole_coupling_size_MHz": 8.88, "highest_NQR_line_MHz": 2.45}}}, "structure": {"cell": {"a": 12.935, "b": 8.326, "c": 10.275, "beta": 135.71}, "sites": [["Te", "4a", 0, -0.0566, 0], ["Se", "4a", 0.074, 0.2531, 0.8427], ["Se", "4a", 0.1565, 0.2922, 0.2462], ["Se", "4a", 0.3238, 0.1433, 0.6599], ["O", "4a", 0.0299, 0.4193, 0.1717], ["O", "4a", 0.0587, 0.1014, 0.1817], ["O", "4a", 0.1019, 0.0631, 0.9497], ["O", "4a", 0.2004, 0.1573, 0.6852], ["O", "4a", 0.2494, 0.2951, 0.4947], ["O", "4a", 0.3125, 0.4926, 0.3046], ["O", "4a", 0.4665, 0.2447, 0.857], ["O", "4a", 0.4593, 0.1585, 0.3363], ["O", "4a", 0.451, 0.308, 0.1063]], "relaxed_in": "r²SCAN", "starting_structure": "a calculated one from the Alexandria database"}, "ground_state": {"method": "r²SCAN", "program": "dft", "energy_above_hull_meV_per_atom": 96, "magnetic_order": "none"}, "notes_on_the_results": {"notes": ["By Löwdin's projections, O5's p orbital along the axis of Vzz holds 1.32 electrons, and the two across it 1.77 each on average; O6's p orbital along the axis of Vzz holds 1.38 electrons, and the two across it 1.81 each on average; O7's p orbital along the axis of Vzz holds 1.36 electrons, and the two across it 1.80 each on average. These counts move charge from anions to cations, so they compare only between sites with like neighbours, and to about 0.03 electron. In our tests such counts followed large changes of a gradient, but not always those of about 10%.", "Where the asymmetry is near 1, Vzz's sign and axis say little.", "The remaining notes are on the crystal's structure and ground state.", "The crystal's relaxation moved far from the starting structure."]}, "run_times": {"this_property": ["r²SCAN single point with electric field gradients (26 atoms, 100 k-points): 18 s on 16 vCPUs (AMD EPYC).", "r²SCAN single point (26 atoms, 100 k-points): 31 s on 16 vCPUs (AMD EPYC).", "Together these used 13 vCPU-minutes."]}}